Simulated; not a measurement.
{"formula": "BaGeS3", "space_group": "P2_1/c", "property": "spin–orbit splittings at the band edges", "method": {"name": "r²SCAN with spin–orbit coupling", "program": "dft", "known_error": "In our tests on 11 semiconductors with no atom heavier than tellurium, r²SCAN's split-off energies were typically 5% under the measured ones (in Carrier and Wei, arXiv:cond-mat/0403409), while its gaps are usually too narrow, and its spin splittings have had only one test against measurement (Sakano et al., arXiv:1205.3005)."}, "notes": ["The bands, and so the gap, were made self-consistent with spin–orbit coupling, with no atom moved.", "The crystal has an inversion, which with time reversal keeps every level twofold, so no band's spins are split.", "Coordinates of k are in the reciprocal axes of the conventional cell.", "The remaining notes are on the crystal's structure and ground state.", "The gap in r²SCAN+rVV10 is typically 20 to 30% too narrow, by our tests."], "values": {"r²SCAN_gap_without_the_coupling_eV": 2.76, "r²SCAN_gap_with_the_coupling_eV": 2.76, "valence_top_at": "near k = (0, 0.48, 0)", "conduction_bottom_at": "near k = (0.17, 0.19, −0.37)", "valence_spin_splitting_meV": 0, "valence_spin_splitting_coefficient_α_eV_Å": 0, "conduction_spin_splitting_meV": 0, "conduction_spin_splitting_coefficient_α_eV_Å": 0}, "structure": {"cell": {"a": 15.248, "b": 5.764, "c": 13.397, "beta": 115.77}, "sites": [["Ba", "4e", 0.1365, 0.241, 0.106], ["Ba", "4e", 0.363, 0.7472, 0.4696], ["Ge", "4e", 0.0751, 0.6547, 0.3064], ["Ge", "4e", 0.4253, 0.1572, 0.7328], ["S", "4e", 0.0773, 0.2413, 0.8154], ["S", "4e", 0.1026, 0.7495, 0.4746], ["S", "4e", 0.1793, 0.7389, 0.2418], ["S", "4e", 0.3219, 0.2436, 0.5651], ["S", "4e", 0.3984, 0.2503, 0.8744], ["S", "4e", 0.4222, 0.7388, 0.2378]], "relaxed_in": "r²SCAN+rVV10", "starting_structure": "a calculated one from the Materials Project"}, "ground_state": {"method": "r²SCAN+rVV10", "program": "dft", "energy_above_hull_meV_per_atom": 0, "magnetic_order": "none"}, "notes_on_the_results": {"notes": ["Without the coupling, neither edge is a threefold level that lies clear of the other bands, so no split-off energy is given."]}, "run_times": {"this_property": ["r²SCAN single point, 2 runs (40 atoms): 15 s (12 k-points) and 18 s (40 k-points) on 16 vCPUs (AMD EPYC).", "r²SCAN single point with band energies, 4 runs (40 atoms, 12 k-points): from 25 s (bands at 21 k-points) to 75 s (bands at 78 k-points) on 16 vCPUs (AMD EPYC), summing to 3.9 min.", "r²SCAN+SOC single point with band energies (40 atoms, 12 k-points, with a search for the band edges over many further k-points): 86 s on 16 vCPUs (AMD EPYC).", "Together these used 95 vCPU-minutes."]}}